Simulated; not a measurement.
{"formula": "LaNi5B2", "space_group": "Immm", "property": "relaxed structure and formation energy", "method": {"name": "r²SCAN", "program": "dft", "known_error": "On alloys and other crystals with few anions or none in our tests, it missed measured formation enthalpies by 0.05 eV per atom and volumes by 1.5% on average. Its competing phases and elements may have used any of our builds. Put on one zero, their energies agreed within 0.13 meV per atom in nine of ten, but about one magnetic run in fifty ended in another state."}, "notes": ["A learned potential took the relaxation's first steps, and DFT finished it. No distortion of lower symmetry was looked for, except any that an order of spins or orbitals brings, so the crystal may be unstable against one.", "The hull is built from a list of measured and predicted phases of these elements, in the same method. Most of those were relaxed by a learned potential and then loosely by DFT, which in a few left the potential's cell as it was.", "In our tests the cohesive energies of 22 transition metals missed by 0.4 eV per atom on average, and a compound carries its elements' errors in proportion.", "The states at the Fermi level are averaged over about 0.1 eV.", "A label such as Ni1 counts that element's sites, in the structure's order.", "The formation energy is relative to double hcp La, ferromagnetic fcc Ni and α-rhombohedral B.", "Our list of phases has no other structure of this formula, so none was compared."], "values": {"formation_energy_eV_per_atom": -0.345, "energy_above_hull_meV_per_atom": 68, "cohesive_energy_eV_per_atom": 5.29, "band_gap_eV": 0.0, "states_at_fermi_level_per_eV_per_atom": 0.42, "unenhanced_sommerfeld_coefficient_mJ_per_K2_per_mol_of_atoms": 1.0, "density_g_per_cm3": 8.08, "volume_Å3_per_atom": 11.67, "magnetic_order": "none", "dimensions_of_bonding": 3, "is_polar": false, "nearest_neighbours_Å": {"Ni–B": 1.99, "La–B": 2.95}, "neighbours": {"La": "4 B at 2.95 Å, 14 Ni (8 at 2.96, 2 at 3.08 and 4 at 3.16 Å) and 2 La at 3.46 Å [4 more B at 3.67 Å]", "Ni1": "2 B at 1.99 Å (180° apart), 8 Ni at 2.53 Å and 2 La at 3.08 Å", "Ni2": "3 B (1 at 2.14 and 2 at 2.15 Å), 5 Ni (1 at 2.32, 2 at 2.41 and 2 at 2.53 Å) and 3 La (2 at 2.96 and 1 at 3.16 Å) [1 more Ni at 2.88 Å]", "B": "7 Ni (1 at 1.99, 2 at 2.14 and 4 at 2.15 Å) and 2 La at 2.95 Å"}, "lowest_mixture_of_other_formulas": [{"formula": "LaNi12B6", "space_group": "Cmc2_1", "share_of_atoms": 0.475, "formation_energy_eV_per_atom": -0.407, "structure_is_from": "the Materials Project"}, {"formula": "LaNi3B", "space_group": "Imma", "share_of_atoms": 0.375, "formation_energy_eV_per_atom": -0.433, "structure_is_from": "the Materials Project"}, {"formula": "LaNi4B", "space_group": "Imma", "share_of_atoms": 0.15, "formation_energy_eV_per_atom": -0.383, "structure_is_by_analogy": true}], "energy_above_that_mixture_meV_per_atom": 68}, "structure": {"cell": {"a": 3.459, "b": 6.159, "c": 8.761}, "sites": [["La", "2a", 0, 0, 0], ["Ni", "2d", 0.5, 0, 0.5], ["Ni", "8l", 0, 0.1886, 0.3356], ["B", "4j", 0.5, 0, 0.273]], "relaxed_in": "r²SCAN", "before_relaxation": {"source": "a calculated one from the Alexandria database", "space_group": "Immm", "cell": {"a": 3.483, "b": 6.229, "c": 8.776}, "sites": [["La", "2a", 0, 0, 0], ["Ni", "2d", 0.5, 0, 0.5], ["Ni", "8l", 0, 0.1894, 0.3368], ["B", "4j", 0.5, 0, 0.2714]]}}, "notes_on_the_results": {"notes": ["The relaxed crystal is itself among the listed phases, one from Alexandria.", "No lower state came from starting with parallel spins."]}, "run_times": {"relaxation_and_ground_state": ["The learned potential PET-OMat, first guess at the structure, which DFT may not use (8 atoms): 10 s on 4 vCPUs (AMD EPYC).", "r²SCAN single point, 5 runs (8 atoms): from 7 s (128 k-points, spin-polarised) to 19 s (1,152 k-points) on 4 vCPUs (AMD EPYC), summing to 61 s.", "r²SCAN relaxation (8 atoms, 432 k-points, 5 steps): 6 s on 16 vCPUs (AMD EPYC).", "r²SCAN single point with band energies (8 atoms, 576 k-points, bands at 356 k-points): 10 s on 16 vCPUs (AMD EPYC).", "Together these used 9.0 vCPU-minutes."]}}